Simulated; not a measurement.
{"formula": "V2CSe2", "space_group": "P-3m1", "property": "relaxed structure and formation energy", "method": {"name": "r²SCAN+rVV10", "program": "dft", "known_error": "On layered crystals in our tests, it missed measured formation enthalpies by 0.08 eV per atom and volumes by 1.9% on average. Its competing phases and elements may have used any of our builds. Put on one zero, their energies agreed within 0.13 meV per atom in nine of ten, but about one magnetic run in fifty ended in another state."}, "notes": ["The hull is built from a list of measured and predicted phases of these elements, in the same method. Most of those were relaxed by a learned potential and then loosely by DFT, which in a few left the potential's cell as it was.", "In our tests the cohesive energies of 22 transition metals missed by 0.4 eV per atom on average, and a compound carries its elements' errors in proportion.", "The states at the Fermi level are averaged over about 0.1 eV.", "The formation energy is relative to bcc V, graphite and trigonal Se.", "Our list of phases has no other structure of this formula, so none was compared."], "caution": "Some of these results are doubtful; see the notes after them.", "values": {"formation_energy_eV_per_atom": -0.759, "energy_above_hull_meV_per_atom": 104, "cohesive_energy_eV_per_atom": 5.36, "band_gap_eV": 0.0, "states_at_fermi_level_per_eV_per_atom": 0.21, "unenhanced_sommerfeld_coefficient_mJ_per_K2_per_mol_of_atoms": 0.5, "density_g_per_cm3": 6.06, "volume_Å3_per_atom": 14.9, "magnetic_order": "antiferromagnetic", "kind_of_order_is_decided_in_this_method": false, "net_moment_μB_per_formula_unit": 0.0, "dimensions_of_bonding": 2, "is_polar": false, "nearest_neighbours_Å": {"V–C": 2.09, "V–Se": 2.49}, "neighbours": {"V": "3 C at 2.09 Å, 3 Se at 2.49 Å and 3 V at 2.77 Å [VC₃Se₃ octahedron, angles 78 to 97°]", "C": "6 V at 2.09 Å", "Se": "3 V at 2.49 Å"}, "lowest_mixture_of_other_formulas": [{"formula": "V3Se4", "space_group": "C2/m", "share_of_atoms": 0.7, "formation_energy_eV_per_atom": -1.055, "structure_is_from": "the Materials Project"}, {"formula": "V6C5", "space_group": "P3_112", "share_of_atoms": 0.183, "formation_energy_eV_per_atom": -0.683, "structure_is_from": "the Materials Project"}, {"formula": "C", "share_of_atoms": 0.117}], "energy_above_that_mixture_meV_per_atom": 104}, "structure": {"cell": {"a": 3.118, "c": 8.848}, "sites": [["V", "2d", "1/3", "2/3", 0.119], ["C", "1a", 0, 0, 0], ["Se", "2d", "1/3", "2/3", 0.6872]], "relaxed_in": "r²SCAN+rVV10", "before_relaxation": {"source": "a guess, made by putting other elements into a known structure and scaling its cell", "space_group": "P-3m1", "cell": {"a": 3.352, "c": 8.999}, "sites": [["V", "2d", "1/3", "2/3", 0.1342], ["C", "1a", 0, 0, 0], ["Se", "2d", "1/3", "2/3", 0.6841]]}}, "notes_on_the_results": {"notes": ["DFT reaches this structure both by itself and after a learned potential has taken the relaxation's first steps. No distortion of lower symmetry was looked for, except any that an order of spins or orbitals brings, so the crystal may be unstable against one.", "Through its 3 C and 3 Se, V shares edges with 9 V, and corners with 3 V (V–C–V 180°).", "The strongest bonds, judged by their lengths, form layers, and the shortest contact between those is Se–Se at 3.77 Å.", "The magnetic order is undecided, since the lowest states are too close to rank with confidence. DFT often gives a metal weak moments that the real one lacks, so this one's may not be real.", "It has no gap, as the valence and conduction bands overlap, by at least 0.34 eV."]}, "run_times": {"relaxation_and_ground_state": ["The learned potential PET-OMat, first guess at the structure, which DFT may not use (5 atoms): 7 s on 4 vCPUs (AMD EPYC).", "r²SCAN+rVV10 single point, 12 runs: from 6 s (5 atoms, 144 k-points, spin-polarised) to 14 s (5 atoms, 432 k-points, spin-polarised, light settings) on 4 vCPUs (AMD EPYC), summing to 1.9 min.", "r²SCAN+rVV10 single point, 6 runs (10 atoms, 288 k-points, spin-polarised, light settings): 5 to 11 s each on 16 vCPUs (AMD EPYC), summing to 45 s.", "r²SCAN+rVV10 relaxation, 4 runs (5 atoms): from 8 s (225 k-points, 4 steps) to 16 s (576 k-points, 8 steps) on 4 vCPUs (AMD EPYC), summing to 51 s.", "r²SCAN+rVV10 relaxation, 3 runs: from 7 s (5 atoms, 1,458 k-points, 6 steps) to 31 s (10 atoms, 768 k-points, spin-polarised, 5 steps) on 16 vCPUs (AMD EPYC), summing to 48 s.", "r²SCAN+rVV10 single point with band energies, 3 runs (10 atoms, 768 k-points, spin-polarised): from 21 s (bands at 45 k-points) to 26 s (bands at 404 k-points) on 16 vCPUs (AMD EPYC), summing to 71 s.", "Together these used 55 vCPU-minutes."]}}